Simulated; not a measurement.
{"formula": "CaCoBN", "space_group": "P4/nmm", "property": "altermagnetism and spin splitting", "method": {"name": "r²SCAN", "program": "dft", "known_error": "Its classing of a given order agreed with a second analysis for all 137 antiferromagnets in our tests, so it is as sure as the calculated order and structure."}, "notes": ["The remaining notes are on the crystal's structure and ground state.", "r²SCAN can give a metal moments that are too large, or that the real one lacks, and can choose the wrong order.", "r²SCAN puts the magnetic metals Cr, Fe and Co too low in energy beside many of their compounds, so this crystal's energy above the hull may be too high."], "caution": "The crystal's structure or ground state is in some doubt; see the notes after the results.", "structure": {"origin_choice": 2, "cell": {"a": 3.46, "c": 7.863}, "sites": [["Ca", "2c", 0.25, 0.25, 0.3444], ["Co", "2a", 0.75, 0.25, 0], ["B", "2c", 0.25, 0.25, 0.8328], ["N", "2c", 0.25, 0.25, 0.6577]], "relaxed_in": "r²SCAN", "starting_structure": "a calculated one from the Alexandria database"}, "values": {"is_altermagnet": false, "largest_spin_moment_within_a_sphere_μB": 1.41}, "ground_state": {"method": "r²SCAN", "program": "dft", "energy_above_hull_meV_per_atom": 47, "magnetic_order": "antiferromagnetic"}, "notes_on_the_results": {"notes": ["In the calculated order, spins are parallel out to 7.74 Å, and opposed in all of the Co–Co pairs at 7.86 Å and in all at 8.23 Å. The real crystal's pattern can be another.", "It isn't an altermagnet, since a translation takes one spin's atoms to the other's, which makes the two spins' bands the same at every k-point. None of the orders that were searched is one.", "The remaining notes are on the crystal's structure and ground state.", "Without a U, r²SCAN may turn an insulating nitride with moments into a metal: in our tests HSE06 opened a gap of over 0.3 eV in 12 of 40 such metals."]}}